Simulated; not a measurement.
{"subject": "Segregation of Ti in place of Al to the coincidence interface of RhAl(110) with O-terminated α-quartz SiO2(0001)", "series": ["Guests in place of Al at the coincidence interface of RhAl(110) with O-terminated α-quartz SiO2(0001), in which the guest changes", "Ti in place of Al at the interfaces of RhAl (CsCl type), in which the other material or the faces that meet changes"], "method": "Plane-wave PAW r²SCAN, at a cutoff of 540 eV, with no spin–orbit coupling, zero-point energy or entropy. The periodic cell has 224 sites and one guest for every 1.25 nm² of the interface, 8.4 Å from its images. Its size is fixed, and its second interface, whose atoms are held, is 12.4 Å away across the RhAl. The learned potential PET-MAD proposed forms at the interface from 87 starts. r²SCAN relaxed 11 of those forms, mostly the likeliest to be lowest. The perfect crystal, in a cell of 128 sites, was searched likewise. Throughout, the perfect crystal included, the guest replaces one Al atom. It may prefer another sort of site, which isn't compared here. A guest beside a vacancy wasn't tried, and a large one may lie lower there. Nor was it tried on the sites of the SiO2 or inside that, where it may lie lower. Relaxations ran to 0.015 eV/Å, looser than the program's default, on 3 k-points with a Gaussian smearing of 0.25 eV. Each energy is a single point on 21 k-points, at a smearing of 0.15 eV, with a search for lower electronic states, extrapolated to no smearing. In those the program solves a few k-points and interpolates to the rest, which isn't its default, and the search's trials take a coarser mesh. The other cells' meshes are about as dense. The other methods are such single points on r²SCAN's lowest structures, scaled to their own volume of RhAl: PBEsol (510 eV, lengths × 0.9977) and RPBE (510 eV, lengths × 1.0142). Neighbours are an element's atoms up to 1.25 times as far as its nearest. A segregation energy is a form's energy less that of the guest's lowest form in the perfect crystal, so a negative one means that the interface binds it. Whether the guest would dissolve or precipitate isn't tested.", "known_errors": "In our tests on 6 cases at interfaces, twice the area moved the lowest segregation energy by 0.04 eV on average (8% of the mean size, and at most 0.11 eV), and the change in the work of separation by 0.07 eV on average (8% of the mean size, and at most 0.18 eV). Harder searches on other potentials found a form over 0.05 eV lower, in the bulk or at the interface, in none of 20 random cases, and on the faces in 4 of 20. None of those tests had a compound wire or SiO2. ", "lab_check": "Too few measurements could be compared to pass or fail our segregation energies at interfaces. Against the only one, a loosely measured enthalpy at Al's interface with Al₂O₃, r²SCAN bound the guest too weakly, by 57% of the measured size.", "clean_interface": {"method": "r²SCAN", "surface_cells_of_wire_and_partner": [10, 6], "angle_between_their_shortest_lattice_vectors_deg": 0.0, "wire_strain_percent": 0, "partner_principal_strains_percent": [0.9, -1.1], "wire_thickness_A": 12.4, "partner_thickness_A": 11.0, "wire_atoms_in_a_full_layer": 20, "wire_atoms_added_at_the_interface": 2, "wires_outer_layers": [{"atoms": 2, "spacing_from_the_partners_first_layer_A": 0.04}, {"atoms": 20, "spacing_from_the_partners_first_layer_A": 2.06}], "pairs_across_the_interface": {"Al-O": {"shortest_A": 1.72, "within_2.24_A": {"pairs_per_nm2": 12.8, "mean_A": 1.83}}, "Al-Si": {"shortest_A": 2.69, "within_2.78_A": {"pairs_per_nm2": 0.8, "mean_A": 2.69}}, "Rh-O": {"shortest_A": 2.26, "within_2.5_A": {"pairs_per_nm2": 2.4, "mean_A": 2.31}}, "Rh-Si": {"shortest_A": 3.27}}, "work_of_separation_J_m2": 5.13, "parted_face": "The faces keep the interface's own arrangement or number of atoms, so they aren't both perfect.", "work_of_adhesion_against_a_perfect_face_J_m2": 4.9, "work_of_parting_one_layer_within_the_wire_J_m2": 3.95, "bonds_that_the_partners_bare_face_formed_A": {"O-O": [1.37, 1.61, 1.61, 1.61, 1.62]}, "partner": "Every layer of it has distorted, by 0.22 to 1.19 Å.", "found_by": "learned potentials' searches over translations and the number of the wire's formula units, with the lowest forms relaxed in r²SCAN. The orientation and termination were chosen, and the interface was kept sharp.", "antisites": "The clean interface already has Rh on a site of the crystal's Al (1.0 Å from the plane). Sites here are named by their atoms in the clean cell. So a guest or vacancy in such an atom's place is really on the other sublattice, and its binding includes that antisite's removal, while the other element in its place restores the crystal's order."}, "in_the_perfect_crystal": [{"form": "in place of Al", "r²SCAN": {"site_without_the_guest": {"neighbours": "8 Rh at a mean 2.58 Å and 6 Al at a mean 2.98 Å", "Voronoi_volume_A3": 13.2}, "guest_to_neighbours_A": {"Rh": [2.59, 2.59, 2.59, 2.59, 2.59, 2.59, 2.59, 2.59], "Al": [2.99, 2.99, 2.99, 2.99, 2.99, 2.99]}, "guest_Voronoi_volume_A3": 13.4, "largest_move_of_the_host_A": 0.01, "guest_Bader_charge_e": 1.54}}], "at_the_interface": [{"form": "in place of Al, 0.8 Å from the plane", "such_places_per_nm2": 0.8, "r²SCAN": {"site_without_the_guest": {"neighbours": "1 O at a mean 1.78 Å", "Voronoi_volume_A3": 13.8}, "guest_to_neighbours_A": {"O": [1.83], "Rh": [2.48, 2.59, 2.62, 2.77, 2.88, 2.93]}, "guest_Voronoi_volume_A3": 14.1, "largest_move_of_the_host_A": 0.11, "guest_Bader_charge_e": 1.69, "segregation_energy_eV": -0.88}}, {"form": "in place of Al, 1.0 Å from the plane", "such_places_per_nm2": 0.8, "r²SCAN": {"site_without_the_guest": {"neighbours": "1 O at a mean 1.75 Å", "Voronoi_volume_A3": 13.1}, "guest_to_neighbours_A": {"O": [1.79]}, "guest_Voronoi_volume_A3": 13.6, "largest_move_of_the_host_A": 0.37, "guest_Bader_charge_e": 1.69, "segregation_energy_eV": -0.86}}, {"form": "in place of Al, 0.9 Å from the plane, towards the SiO2 (the tightest site)", "such_places_per_nm2": 0.8, "r²SCAN": {"site_without_the_guest": {"neighbours": "4 O at a mean 1.86 Å", "Voronoi_volume_A3": 9.3}, "guest_to_neighbours_A": {"O": [1.78, 1.92, 2.01, 2.22], "Rh": [2.38, 2.94]}, "guest_Voronoi_volume_A3": 10.2, "largest_move_of_the_host_A": 0.21, "guest_Bader_charge_e": 2.01, "segregation_energy_eV": -0.85}}, {"form": "in place of Al, 0.9 Å from the plane", "such_places_per_nm2": 0.8, "r²SCAN": {"site_without_the_guest": {"neighbours": "1 O at a mean 1.76 Å", "Voronoi_volume_A3": 13.2}, "guest_to_neighbours_A": {"O": [1.83], "Rh": [2.48, 2.58, 2.66, 2.77, 2.88, 2.89]}, "guest_Voronoi_volume_A3": 13.6, "largest_move_of_the_host_A": 0.28, "guest_Bader_charge_e": 1.69, "segregation_energy_eV": -0.84}}, {"form": "in place of Al, 1.0 Å from the plane", "such_places_per_nm2": 0.8, "r²SCAN": {"site_without_the_guest": {"neighbours": "1 O at a mean 1.86 Å", "Voronoi_volume_A3": 13.0}, "guest_to_neighbours_A": {"O": [1.93], "Rh": [2.55, 2.56, 2.58, 2.63, 2.65, 2.77, 2.85]}, "guest_Voronoi_volume_A3": 13.3, "largest_move_of_the_host_A": 0.1, "guest_Bader_charge_e": 1.65, "segregation_energy_eV": -0.78}}, {"form": "in place of Al, 0.9 Å from the plane (the roomiest site)", "such_places_per_nm2": 0.8, "r²SCAN": {"site_without_the_guest": {"neighbours": "1 O at a mean 1.80 Å", "Voronoi_volume_A3": 14.4}, "guest_to_neighbours_A": {"O": [1.87], "Rh": [2.54, 2.55, 2.58, 2.62, 2.76, 2.78]}, "guest_Voronoi_volume_A3": 14.6, "largest_move_of_the_host_A": 0.08, "guest_Bader_charge_e": 1.65, "segregation_energy_eV": -0.7}}], "lowest_form": {"segregation_energy_eV": {"r²SCAN": -0.88, "PBEsol": -0.79, "RPBE": -0.78}, "agreement": "The methods agree on the sign. In r²SCAN, PBEsol and RPBE the interface binds the guest. They span 0.10 eV, or 11% of the largest."}, "cohesion": {"method": "The cell is parted between its two materials by 13 Å of vacuum, with a dipole correction, and relaxed. The change in the work of separation is the guest's energy on the faces less that in its lowest form at the interface (Rice and Wang's measure), so a positive one strengthens it and a negative one embrittles it. This is ideal brittle parting, with no plasticity, and it matters only as far as the guest gathers there. r²SCAN relaxed 5 of the potential's forms on the faces. The two materials stay joined at the cell's second interface.", "lab_check": "This sort missed its lab check, of the sign of a guest's effect on adhesion. With the guest in the lowest form that counted on either face, r²SCAN (in some cases r²SCAN+rVV10) had the right sign in 12 of 13 cases where it lowers a measured adhesion, and in 6 of 11 where it raises one (3 of 11 before we found values on oxides' faces unsound, and stopped counting them). With the guest kept on the wire's face those were 9 of 13 and 9 of 11. Most of the measurements are loose, and a bare face can be far more reactive than a real one.", "doubts": ["The bare oxygen-rich face is far more reactive than a real one, and the lowest way of pairing its oxygens wasn't searched for.", "Some of these results are doubtful; see the notes after them."], "with_the_guest_on_the_face_of_the_wire": {"form": "in place of Al, in the outermost plane of the face of RhAl", "r²SCAN": {"site_without_the_guest": {"neighbours": "3 Rh at a mean 2.41 Å and 2 Al at a mean 3.38 Å"}, "guest_to_neighbours_A": {"Rh": [2.1, 2.44, 2.45]}, "largest_move_of_the_host_A": 0.13, "guest_Bader_charge_e": 1.18, "change_in_work_function_eV": -0.4, "segregation_energy_eV": -0.34}, "change_in_work_of_separation_eV_per_guest": {"r²SCAN": 0.54, "PBEsol": 0.5, "RPBE": 0.48}, "at_this_coverage": {"r²SCAN": {"J_m2": 0.07, "percent_of_the_clean_work": 1.3}}, "agreement": "The methods agree on the sign. In r²SCAN, PBEsol and RPBE it raises the work of this parting, which may not be the easiest. They span 0.06 eV, or 11% of the largest."}, "with_the_guest_on_the_face_of_the_other_material": "No value is given. That parting may be the easier one.", "notes_on_the_results": {"doubts": ["In r²SCAN, PBEsol and RPBE, on the faces, the cell without the guest is magnetic, and the guest can change its moments.", "The clean RhAl parts more easily within itself, so this isn't where the joint would break, and its own atoms may also gain by staying on the other face.", "So its faces are metastable, and the value of a guest that disturbs them is unsure by up to about 2.0 eV."]}}, "structure": {"about": "The lowest form at the interface, relaxed in r²SCAN, in Å, from the guest outwards. The interface is normal to z.", "cell": [[0.0, 8.425, 0.0], [-14.893, 0.0, 0.0], [0.569, 0.2, 23.412]], "atoms": "Ti 0.00 0.00 0.00; O -0.37 0.12 1.79; Rh 1.42 1.97 -0.52; Rh -1.54 2.01 -0.54; Rh 1.47 -2.14 -0.38; Rh -1.60 -2.20 -0.53; Rh 1.44 -0.06 -2.50; Rh -1.55 -0.05 -2.49; Si -1.60 -0.75 2.44; O -2.63 -0.99 1.19; Al -3.09 -0.01 -0.25; Al 3.09 -0.10 -0.25; Al -0.04 -2.12 -2.42; Al -0.08 2.04 -2.51; O 1.70 -2.14 1.88; O 3.09 0.09 1.61; O 0.08 3.33 1.26; O -0.99 -2.13 3.01; Si 2.67 -1.15 2.60; O 1.73 2.00 3.05; Al 3.19 1.92 1.71; Al -0.09 -4.17 -0.27; Al 2.90 2.05 -2.53; O -2.39 -0.04 3.65; Al 2.86 -2.17 -2.50; Si 1.12 3.49 2.47; Al -3.05 2.06 -2.47; Al -3.07 -2.15 -2.50; Al -0.06 -0.05 -4.55; O 2.25 -0.39 3.97; Rh 4.35 2.10 -0.58; O 2.58 3.76 1.74; Si 1.82 1.10 4.45; Rh 4.43 -2.26 -0.59; Rh -4.59 1.96 -0.54; Rh 1.42 4.17 -2.45; Rh 4.40 -0.09 -2.56; Rh -4.57 -2.19 -0.55; Rh -1.55 4.19 -2.48; Al 2.95 4.20 -0.06; O -3.57 2.17 2.98; Al -3.03 4.16 -0.18; Rh -4.53 -0.04 -2.51; O 0.37 1.09 5.09; Rh 1.42 2.06 -4.60; Si -0.53 -3.00 4.27; Rh -1.56 2.07 -4.59; Rh 1.41 -2.16 -4.61; Rh -1.55 -2.15 -4.59; Si -3.13 1.27 4.23; O -3.18 -4.09 1.57; Al 2.91 -0.06 -4.59; Al -3.05 -0.05 -4.55; O 4.18 -1.94 3.05; O 0.40 4.18 3.73; O 4.62 2.04 2.64; O 0.40 -2.21 5.33; Rh 5.83 -0.07 -0.26; O -2.09 1.98 5.26; Si -4.30 3.49 2.36; Al 5.40 -2.29 1.62; Al -6.12 -0.08 -0.22; Al -0.07 4.17 -4.54; Si -0.74 1.70 6.10; O 2.94 1.75 5.41; O -1.88 -3.43 5.06; O -6.23 0.16 1.51; O -5.46 3.16 1.25; Rh 4.39 4.15 -2.55; O 2.97 -2.79 5.22; Rh -4.53 4.15 -2.48; O -5.57 -1.65 3.30; Rh 4.40 2.05 -4.64; Al 5.89 2.02 -2.56; Rh 4.39 -2.17 -4.63; Rh -4.53 2.06 -4.60; Al 5.93 -2.16 -2.51; Rh -4.54 -2.16 -4.60; O -4.45 0.90 5.08; Al 2.91 4.16 -4.57; Rh 1.42 -0.05 -6.69; Rh -1.56 -0.03 -6.66; Al -6.04 2.05 -2.51; Al -3.04 4.16 -4.54; Al -6.04 -2.17 -2.47; Si 1.73 -2.40 6.20; Si 4.40 -2.76 4.54; Al -0.06 2.06 -6.71; Al -0.08 -2.16 -6.72; Si 5.55 3.27 3.02; Al 5.84 4.07 -0.11; O -2.42 -1.33 6.65; O 5.74 -4.11 1.76; O 2.03 -1.00 6.94; Al -6.04 4.12 -0.17; Si -6.78 -0.77 2.68; Si -2.92 -2.78 6.14; O -0.22 3.09 6.71; O -0.93 0.66 7.32; O -4.37 -2.54 5.49; Al 5.89 -0.07 -4.59; O 6.96 -1.75 2.11; O -5.03 4.22 3.61; Si -5.46 -2.86 4.36; Al -6.02 -0.06 -4.56; Rh 7.29 2.08 -0.60; Al 2.91 2.04 -6.75; Al 2.92 -2.16 -6.73; Al -3.03 -2.16 -6.69; Al -3.05 2.05 -6.71; O 4.87 4.19 4.17; Rh 7.35 -2.30 -0.44; O 5.54 1.23 5.27; Si 4.33 1.60 6.25; Rh -7.50 -0.07 -2.51; Rh 4.40 -0.05 -6.69; O 5.54 -2.06 5.42; Rh 1.42 -4.26 -6.67; Rh -4.53 -0.06 -6.65; Rh -1.55 -4.27 -6.66; Si -1.68 -0.64 7.90; O 6.95 2.68 3.56; O 1.62 -3.60 7.27; Si -5.36 1.50 6.27; O 7.45 0.08 3.89; O 4.19 0.42 7.33; Si 7.00 1.44 4.60; Al 5.88 4.15 -4.57; Al -6.02 4.16 -4.55; Si 3.13 -0.56 8.05; Si 0.72 3.65 7.90; O -0.65 -1.68 8.56; Al -0.10 -0.06 -8.80; O -4.76 2.88 6.84; Rh 7.38 4.16 -2.51; O -3.02 -3.73 7.45; O 4.64 2.99 7.03; O 1.63 2.46 8.48; Rh 4.40 4.14 -6.70; Rh -7.51 2.05 -4.63; Rh -7.51 -2.17 -4.62; O -6.91 -3.02 5.08; Rh -4.53 -4.27 -6.65; Rh 1.42 2.05 -8.78; O -6.85 1.82 5.76; Rh 1.42 -2.15 -8.78; Rh -1.54 2.06 -8.78; Rh -1.56 -2.16 -8.75; Al 5.88 -2.17 -6.72; Al 5.89 2.04 -6.76; O -5.42 0.41 7.46; Al -6.03 2.04 -6.72; Al -3.05 -0.07 -8.76; Al -6.02 -2.17 -6.73; Al 2.92 -0.05 -8.86; O -2.72 -0.18 9.05; O 3.88 -1.91 8.52; O -3.02 2.41 8.77; Si 6.92 -2.52 6.17; O 2.46 0.16 9.30; Si -3.93 3.52 8.06; Al -0.08 -4.26 -8.81; O -0.18 4.23 9.10; Rh 4.39 -2.15 -8.78; Rh -7.51 -0.07 -6.68; Rh -4.53 2.03 -8.75; Rh 4.41 2.02 -8.83; Rh -4.51 -2.18 -8.75; Si -0.47 -2.75 9.76; Si 2.05 1.64 9.82; Al 2.91 -4.28 -8.79; Al -3.06 -4.27 -8.77; O 7.46 -1.25 7.00; Si -3.02 1.20 9.85; Si -6.44 -0.64 8.12; O 6.64 -3.75 7.18; Si 5.75 3.62 8.02; O -5.54 -1.80 8.77; Al 5.89 -0.08 -8.80; Al -6.03 -0.06 -8.77; Rh 1.35 -0.09 -10.75; Rh -7.52 4.15 -6.67; Rh -1.69 -0.24 -10.75; O 0.74 -2.28 10.71; O 0.85 1.43 10.89; Si 4.55 -2.63 9.79; O 6.72 2.45 8.60; Al -0.06 -2.17 -10.99; O -1.80 -2.91 10.68; O -4.97 4.11 9.18; Al -0.14 2.10 -11.04; O -1.90 1.49 10.98; O 5.07 -4.07 9.26; O 3.24 2.37 10.60; Al -6.02 4.13 -8.74; Al 5.88 -4.27 -8.82; Al 2.88 -2.07 -10.92; Al -3.00 2.07 -10.91; Rh 1.43 4.07 -10.72; O -4.43 1.12 10.65; Rh -4.55 -0.16 -10.72; Si -5.45 -2.96 9.88; Al 2.99 2.00 -11.11; Rh -1.63 -4.30 -10.75; Rh 4.51 -0.19 -10.81; Rh -7.53 -2.20 -8.75; Rh -7.52 2.04 -8.81; O 3.55 -2.88 11.04; O 5.74 -1.72 10.37; O 7.60 0.10 9.28; Al -3.25 -2.26 -11.45; Si 6.99 1.47 9.85; O -4.40 -2.53 11.10; Rh 4.39 4.10 -10.74; Rh -4.61 3.94 -10.72; O 5.75 1.35 10.89; Al -5.97 -2.18 -10.82; Al 5.92 2.07 -11.08; O -6.85 -3.09 10.68; Al -5.89 1.89 -11.52; Rh -7.52 -0.25 -10.72; O -6.89 2.15 10.98; Al 6.83 -2.09 11.67; Rh -7.46 4.08 -10.74"}, "run_times": ["relaxations with the learned potential PET-MAD, which propose the guest's sites, 3 runs (128 to 224 atoms): 67 to 763 s each on 16 vCPUs (AMD EPYC).", "r²SCAN relaxation, 2 runs (128 atoms): 115 to 124 s each on 8 vCPUs (AMD EPYC).", "r²SCAN single point, with a search for lower electronic states, in the DFT code, 4 runs (128 to 224 atoms): 39 to 127 s each on one H200.", "r²SCAN single point, with a search for lower electronic states, in the DFT code (128 atoms): 544 s on 16 vCPUs (Intel Xeon).", "PBEsol stresses of the perfect crystal, for its lattice, in the DFT code (2 atoms): 10 s on 16 vCPUs (AMD EPYC).", "PBEsol single point, with a search for lower electronic states, in the DFT code (128 atoms): 133 s on 16 vCPUs (Intel Xeon).", "PBEsol single point, with a search for lower electronic states, in the DFT code, 3 runs (128 to 224 atoms): 21 to 78 s each on one H200.", "RPBE stresses of the perfect crystal, for its lattice, in the DFT code (2 atoms): 8 s on 16 vCPUs (AMD EPYC).", "RPBE single point, with a search for lower electronic states, in the DFT code (128 atoms): 106 s on 16 vCPUs (AMD EPYC).", "RPBE single point, with a search for lower electronic states, in the DFT code, 3 runs (128 to 224 atoms): 27 to 73 s each on one H200.", "r²SCAN relaxation, 2 runs (224 atoms): 18 to 46 s each on one H200.", "r²SCAN relaxation, 14 runs (224 atoms): 204 to 998 s each on 16 vCPUs (AMD EPYC, AMD EPYC 9755, Intel Xeon).", "r²SCAN single point, with a search for lower electronic states, in the DFT code, 6 runs (224 atoms): 449 to 801 s each on 32 vCPUs (AMD EPYC, Intel Xeon).", "PBEsol single point, with a search for lower electronic states, in the DFT code, in which at least one calculation stopped for want of memory: 167 s on 16 vCPUs (AMD EPYC 9755).", "PBEsol single point, with a search for lower electronic states, in the DFT code, 3 runs (224 atoms): 28 to 84 s each on one H100.", "RPBE single point, with a search for lower electronic states, in the DFT code, in which at least one calculation stopped for want of memory: 194 s on 16 vCPUs (AMD EPYC 9755).", "RPBE single point, with a search for lower electronic states, in the DFT code, 3 runs (224 atoms): 29 to 97 s each on one H100.", "r²SCAN relaxation, 6 runs (224 atoms): 41 to 57 s each on one H100.", "r²SCAN relaxation, in which at least one calculation stopped for want of memory: 578 s on 16 vCPUs (AMD EPYC).", "r²SCAN single point, with a search for lower electronic states, in the DFT code, 3 runs (224 atoms): 122 to 127 s each on one H100."]}